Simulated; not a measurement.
{"formula": "Ni6Au2NS", "space_group": "R-3m", "property": "Mössbauer parameters", "of": {"nucleus": "197Au"}, "method": {"name": "r²SCAN", "program": "dft", "known_error": "Those of linear gold(I) were 11 to 38% too small, and those of square-planar gold(III) up to 1.9 mm/s off, most of all where the measured one is near zero."}, "notes": ["Spin–orbit coupling is left out, which can move the gradients at and beside Au. In our tests it moved some heavy elements' by next to nothing, and Bi's in Bi₂Se₃ by over half."], "values": {"sites": {"Au": {"isomer_shift_mm_per_s": null, "quadrupole_splitting_mm_per_s": 0.33, "Vzz_1e21_V_per_m2": 3.11, "asymmetry": 0, "Vzz_axis": "along c"}}}, "structure": {"cell": {"a": 5.437, "c": 14.328}, "sites": [["Ni", "18h", 0.1654, 0.8346, 0.071], ["Au", "6c", 0, 0, 0.2402], ["N", "3a", 0, 0, 0], ["S", "3b", 0, 0, 0.5]], "relaxed_in": "r²SCAN", "starting_structure": "a calculated one from the Alexandria database"}, "ground_state": {"method": "r²SCAN", "program": "dft", "energy_above_hull_meV_per_atom": 74, "magnetic_order": "none"}, "notes_on_the_results": {"notes": ["The parameters are for atoms at rest. Velocities are for the γ ray of 77.3 keV. The splitting has the sign of eQVzz, for the ground level's tabulated quadrupole moment Q of +547 mb (Stone, IAEA, INDC(NDS)-0833, 2021).", "At Au the isomer shift comes out as +0.58 mm/s.", "By Löwdin's projections in the DFT code, Au's d orbitals hold 9.78 electrons, and dxy + dx²−y² − (dxz + dyz)/2 − dz² is 0.00, with z along the axis of Vzz. These counts move charge from anions to cations, so they compare only between sites with like neighbours, and to about 0.03 electron. A positive imbalance makes Vzz more positive, but uneven p orbitals, which aren't counted, often outweigh it.", "The isomer shift is against a source in Pt, from the density at the nucleus by a straight line that is fitted to the measured shifts of 12 sites. It misses those by nearly a fifth of their range, so the shift isn't given as a value."]}, "run_times": {"this_property": ["r²SCAN single point with electric field gradients (10 atoms, 15×15×15 k-mesh): 2.2 min on 4 vCPUs (Intel Xeon).", "r²SCAN single point with electric field gradients on a coarser k-mesh as a check (10 atoms, 12×12×12 k-mesh): 1.7 min on 4 vCPUs (Intel Xeon).", "r²SCAN single point (10 atoms, 9×9×9 k-mesh): 37 s on 4 vCPUs (Intel Xeon).", "Together these used 18 vCPU-minutes."]}}